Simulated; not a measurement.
{"series": "H replaced by I, on diamond(111), with one H on each top C atom", "what_changes": "the coverage", "about": "These values are gathered from the members' own records, and the series may have further members that aren't given here. A pair of members is compared in the methods that have both. The methods disagree on it if two put it in opposite orders, each by more than any stated margin, and it's otherwise too close to tell if one is within that margin. Signs are counted likewise. A percentage is null where the mean size is within the margin. Agreement between methods doesn't show that they're right.", "quantities": [{"quantity": "the mean energy of H(surface) + HI(g) → I(surface) + H₂(g), in eV", "methods_and_checks": ["r²SCAN+rVV10, on the lowest structures that a search on learned potentials and DFT's relaxations found. A mean or a change counts from the starting surface. RPBE, rev-vdW-DF2 and HSE06 are single points on the r²SCAN+rVV10 structures and lattice, and of those only rev-vdW-DF2 has dispersion. The cell keeps the untreated lattice, so a modified layer can be strained. Energies have no zero-point, thermal or spin–orbit terms, and none is a barrier. Against measurements, r²SCAN+rVV10 overbound atoms on metals by a mean 12% of their bonds (28% for halogens), where RPBE erred by 5%, and its shifts of levels were off by 38%. Both missed our marks. No binding energy was checked on a semiconductor."], "members": [{"member": "1.1 per nm², or 1/16 for each (1×1) cell of the unreconstructed face", "note": "The added atoms lie on the surface, and break none of its back bonds.", "r²SCAN+rVV10": 0.5, "RPBE": 0.96, "rev-vdW-DF2": 0.45, "HSE06": 0.91}, {"member": "4.6 per nm², or 1/4 for each (1×1) cell of the unreconstructed face", "note": "The added atoms lie on the surface, and break none of its back bonds.", "r²SCAN+rVV10": 0.55, "RPBE": 1.08, "rev-vdW-DF2": 0.48, "HSE06": 1.0}, {"member": "9.1 per nm², or 1/2 for each (1×1) cell of the unreconstructed face", "note": "The added atoms lie on the surface, and break none of its back bonds. Of the added I, 8 pairs lie only 3.19 Å apart, against 2.67 in I₂(g). That is beyond our limit for a bond, and they may be partly bonded or only crowded.", "r²SCAN+rVV10": 2.02, "RPBE": 2.59, "rev-vdW-DF2": 1.87, "HSE06": 2.47}, {"member": "13.7 per nm², or 3/4 for each (1×1) cell of the unreconstructed face", "note": "Back bonds broken in the cell, besides those of the atoms that were exchanged: 34. Added atoms that lie beneath a neighbour: 0. Atoms other than H, N, O, S and halogens that lie over 1.2 Å from the starting places that they best match: 18 C (up to 3.6 Å; 16 lifted by over 1.5 Å, and at most 2.8). With so many moved, another matching of the atoms could give far fewer broken and new bonds. New bonds among the surface's own atoms: 18 C–C. Of the added I, 8 pairs lie only 3.22 to 3.32 Å apart, against 2.67 in I₂(g). That is beyond our limit for a bond, and they may be partly bonded or only crowded. DFT also reached a lower structure, which doesn't count, as I had come off it. The lowest that doesn't count lies 2.32 eV a cell below this one (6% of the first reaction's size). Its own record lists a doubt.", "r²SCAN+rVV10": 3.06, "RPBE": 3.36, "rev-vdW-DF2": 2.88, "HSE06": 3.63}], "agreement": {"margin": 0.03, "all methods": {"on_each_member's_sign": {"agree": 4, "disagree": 0}, "on_each_pair's_order": {"agree": 5, "disagree": 0, "too_close_to_tell": 1}}, "RPBE against r²SCAN+rVV10": {"on_each_member's_sign": {"agree": 4, "disagree": 0}, "on_each_pair's_order": {"agree": 6, "disagree": 0}, "mean_difference": 0.465, "mean_absolute_difference_as_percent_of_the_mean_size": 30.3, "mean_absolute_difference_in_changes_between_members_as_percent_of_their_mean_size": 9.6}, "rev-vdW-DF2 against r²SCAN+rVV10": {"on_each_member's_sign": {"agree": 4, "disagree": 0}, "on_each_pair's_order": {"agree": 5, "disagree": 0, "too_close_to_tell": 1}, "mean_difference": -0.113, "mean_absolute_difference_as_percent_of_the_mean_size": 7.3, "mean_absolute_difference_in_changes_between_members_as_percent_of_their_mean_size": 5.1}, "HSE06 against r²SCAN+rVV10": {"on_each_member's_sign": {"agree": 4, "disagree": 0}, "on_each_pair's_order": {"agree": 6, "disagree": 0}, "mean_difference": 0.47, "mean_absolute_difference_as_percent_of_the_mean_size": 30.7, "mean_absolute_difference_in_changes_between_members_as_percent_of_their_mean_size": 5.2}}}, {"quantity": "the rise of the vacuum level over the slab's inside, in eV", "methods_and_checks": [{"for": ["1.1 per nm², or 1/16 for each (1×1) cell of the unreconstructed face", "4.6 per nm², or 1/4 for each (1×1) cell of the unreconstructed face", "9.1 per nm², or 1/2 for each (1×1) cell of the unreconstructed face"], "about": "r²SCAN+rVV10, on the lowest structures that a search on learned potentials and DFT's relaxations found. A mean or a change counts from the starting surface. RPBE, rev-vdW-DF2 and HSE06 are single points on the r²SCAN+rVV10 structures and lattice, and of those only rev-vdW-DF2 has dispersion. The cell keeps the untreated lattice, so a modified layer can be strained. Energies have no zero-point, thermal or spin–orbit terms, and none is a barrier. Against measurements, r²SCAN+rVV10 overbound atoms on metals by a mean 12% of their bonds (28% for halogens), where RPBE erred by 5%, and its shifts of levels were off by 38%. Both missed our marks. No binding energy was checked on a semiconductor."}, {"for": ["13.7 per nm², or 3/4 for each (1×1) cell of the unreconstructed face"], "about": "r²SCAN+rVV10, on the lowest structures that a search on learned potentials and DFT's relaxations found. A mean or a change counts from the starting surface. RPBE, rev-vdW-DF2 and HSE06 are single points on the r²SCAN+rVV10 structures and lattice, and of those only rev-vdW-DF2 has dispersion. The cell keeps the untreated lattice, so a modified layer can be strained. Energies have no zero-point, thermal or spin–orbit terms, and none is a barrier. Against measurements, r²SCAN+rVV10 overbound atoms on metals by a mean 12% of their bonds (28% for halogens), where RPBE erred by 5%, and its shifts of levels were off by 38%. Both missed our marks. No binding energy was checked on a semiconductor. A rebuilt layer's shift of levels depends on the structure that its search ended in, which all the methods share. In 76 such layers a second search moved it by a mean 22% (0.24 eV) in r²SCAN+rVV10, and by up to 2 eV, with a change of sign. It moved 78 plain overlayers' shifts by a mean 4%, and seven of those by 0.05 to 0.5 eV."}], "members": [{"member": "1.1 per nm², or 1/16 for each (1×1) cell of the unreconstructed face", "r²SCAN+rVV10": 0.71, "RPBE": 0.69, "rev-vdW-DF2": 0.64, "HSE06": 0.72}, {"member": "4.6 per nm², or 1/4 for each (1×1) cell of the unreconstructed face", "r²SCAN+rVV10": 1.77, "RPBE": 1.69, "rev-vdW-DF2": 1.58, "HSE06": 1.75}, {"member": "9.1 per nm², or 1/2 for each (1×1) cell of the unreconstructed face", "r²SCAN+rVV10": 2.17, "RPBE": 2.03, "rev-vdW-DF2": 1.97, "HSE06": 2.13}, {"member": "13.7 per nm², or 3/4 for each (1×1) cell of the unreconstructed face", "note": "Its own record lists a doubt.", "r²SCAN+rVV10": 1.78, "RPBE": 1.59, "rev-vdW-DF2": 1.49, "HSE06": 1.95}], "agreement": {"margin": 0.03, "all methods": {"on_each_member's_sign": {"agree": 4, "disagree": 0}, "on_each_pair's_order": {"agree": 5, "disagree": 1}}, "RPBE against r²SCAN+rVV10": {"on_each_member's_sign": {"agree": 4, "disagree": 0}, "on_each_pair's_order": {"agree": 5, "disagree": 0, "too_close_to_tell": 1}, "mean_difference": -0.108, "mean_absolute_difference_as_percent_of_the_mean_size": 6.7, "mean_absolute_difference_in_changes_between_members_as_percent_of_their_mean_size": 13.0}, "rev-vdW-DF2 against r²SCAN+rVV10": {"on_each_member's_sign": {"agree": 4, "disagree": 0}, "on_each_pair's_order": {"agree": 5, "disagree": 0, "too_close_to_tell": 1}, "mean_difference": -0.187, "mean_absolute_difference_as_percent_of_the_mean_size": 11.7, "mean_absolute_difference_in_changes_between_members_as_percent_of_their_mean_size": 15.3}, "HSE06 against r²SCAN+rVV10": {"on_each_member's_sign": {"agree": 4, "disagree": 0}, "on_each_pair's_order": {"agree": 5, "disagree": 0, "too_close_to_tell": 1}, "mean_difference": 0.03, "mean_absolute_difference_as_percent_of_the_mean_size": 3.7, "mean_absolute_difference_in_changes_between_members_as_percent_of_their_mean_size": 15.0}}}, {"quantity": "the energy to take off CI(g), in eV", "methods_and_checks": ["r²SCAN+rVV10. Each value is one local removal from the lowest structure that a search found, with ligands from within 5 Å. What stays behind was only relaxed, so a value is an upper bound, and can jump by several eV between members with the atom that was within reach and how well its hole heals. All the methods share those structures, so their agreement doesn't make such a jump a trend in etching. None has been checked against a measurement. RPBE, rev-vdW-DF2 and HSE06 are single points on the r²SCAN+rVV10 structures and lattice, and of those only rev-vdW-DF2 has dispersion. The cell keeps the untreated lattice, so a modified layer can be strained. Energies have no zero-point, thermal or spin–orbit terms, and none is a barrier."], "members": [{"member": "1.1 per nm², or 1/16 for each (1×1) cell of the unreconstructed face", "note": "Bonds cut: 3 C–C. It had 1 of its 1 ligand already.", "r²SCAN+rVV10": 10.17, "RPBE": 8.79, "rev-vdW-DF2": 10.06, "HSE06": 10.21}, {"member": "4.6 per nm², or 1/4 for each (1×1) cell of the unreconstructed face", "note": "Bonds cut: 3 C–C. It had 1 of its 1 ligand already.", "r²SCAN+rVV10": 10.1, "RPBE": 8.57, "rev-vdW-DF2": 10.03, "HSE06": 10.06}], "agreement": {"margin": 0.03, "all methods": {"on_each_member's_sign": {"agree": 2, "disagree": 0}, "on_each_pair's_order": {"agree": 0, "disagree": 0, "too_close_to_tell": 1}}, "RPBE against r²SCAN+rVV10": {"on_each_member's_sign": {"agree": 2, "disagree": 0}, "on_each_pair's_order": {"agree": 1, "disagree": 0}, "mean_difference": -1.46, "mean_absolute_difference_as_percent_of_the_mean_size": 14.4, "mean_absolute_difference_in_changes_between_members_as_percent_of_their_mean_size": 214.3}, "rev-vdW-DF2 against r²SCAN+rVV10": {"on_each_member's_sign": {"agree": 2, "disagree": 0}, "on_each_pair's_order": {"agree": 0, "disagree": 0, "too_close_to_tell": 1}, "mean_difference": -0.09, "mean_absolute_difference_as_percent_of_the_mean_size": 0.9, "mean_absolute_difference_in_changes_between_members_as_percent_of_their_mean_size": 57.1}, "HSE06 against r²SCAN+rVV10": {"on_each_member's_sign": {"agree": 2, "disagree": 0}, "on_each_pair's_order": {"agree": 1, "disagree": 0}, "mean_difference": 0.0, "mean_absolute_difference_as_percent_of_the_mean_size": 0.4, "mean_absolute_difference_in_changes_between_members_as_percent_of_their_mean_size": 114.3}}}, {"quantity": "the energy to take off CI₂(g), in eV", "methods_and_checks": ["r²SCAN+rVV10. Each value is one local removal from the lowest structure that a search found, with ligands from within 5 Å. What stays behind was only relaxed, so a value is an upper bound, and can jump by several eV between members with the atom that was within reach and how well its hole heals. All the methods share those structures, so their agreement doesn't make such a jump a trend in etching. None has been checked against a measurement. RPBE, rev-vdW-DF2 and HSE06 are single points on the r²SCAN+rVV10 structures and lattice, and of those only rev-vdW-DF2 has dispersion. The cell keeps the untreated lattice, so a modified layer can be strained. Energies have no zero-point, thermal or spin–orbit terms, and none is a barrier."], "members": [{"member": "4.6 per nm², or 1/4 for each (1×1) cell of the unreconstructed face", "note": "Bonds cut: 1 C–I and 3 C–C. It had 1 of its 2 ligands, and took 1 from other atoms.", "r²SCAN+rVV10": 10.19, "RPBE": 7.98, "rev-vdW-DF2": 10.05, "HSE06": 9.88}, {"member": "9.1 per nm², or 1/2 for each (1×1) cell of the unreconstructed face", "note": "Bonds cut: 1 C–I and 3 C–C. It had 1 of its 2 ligands, and took 1 from other atoms.", "r²SCAN+rVV10": 4.18, "RPBE": 1.48, "rev-vdW-DF2": 4.05, "HSE06": 3.88}, {"member": "13.7 per nm², or 3/4 for each (1×1) cell of the unreconstructed face", "note": "Bonds cut: 2 C–C and 4 C–I. It had 1 of its 2 ligands, and took 1 from other atoms. Its own record lists a doubt.", "r²SCAN+rVV10": -0.33, "RPBE": -2.87, "rev-vdW-DF2": -0.07, "HSE06": -0.86}], "agreement": {"margin": 0.03, "all methods": {"on_each_member's_sign": {"agree": 3, "disagree": 0}, "on_each_pair's_order": {"agree": 3, "disagree": 0}}, "RPBE against r²SCAN+rVV10": {"on_each_member's_sign": {"agree": 3, "disagree": 0}, "on_each_pair's_order": {"agree": 3, "disagree": 0}, "mean_difference": -2.48, "mean_absolute_difference_as_percent_of_the_mean_size": 50.7, "mean_absolute_difference_in_changes_between_members_as_percent_of_their_mean_size": 4.7}, "rev-vdW-DF2 against r²SCAN+rVV10": {"on_each_member's_sign": {"agree": 3, "disagree": 0}, "on_each_pair's_order": {"agree": 3, "disagree": 0}, "mean_difference": -0.00333, "mean_absolute_difference_as_percent_of_the_mean_size": 3.6, "mean_absolute_difference_in_changes_between_members_as_percent_of_their_mean_size": 3.8}, "HSE06 against r²SCAN+rVV10": {"on_each_member's_sign": {"agree": 3, "disagree": 0}, "on_each_pair's_order": {"agree": 3, "disagree": 0}, "mean_difference": -0.38, "mean_absolute_difference_as_percent_of_the_mean_size": 7.8, "mean_absolute_difference_in_changes_between_members_as_percent_of_their_mean_size": 2.2}}}, {"quantity": "the energy to take off CI₄(g), in eV", "methods_and_checks": ["r²SCAN+rVV10. Each value is one local removal from the lowest structure that a search found, with ligands from within 5 Å. What stays behind was only relaxed, so a value is an upper bound, and can jump by several eV between members with the atom that was within reach and how well its hole heals. All the methods share those structures, so their agreement doesn't make such a jump a trend in etching. None has been checked against a measurement. RPBE, rev-vdW-DF2 and HSE06 are single points on the r²SCAN+rVV10 structures and lattice, and of those only rev-vdW-DF2 has dispersion. The cell keeps the untreated lattice, so a modified layer can be strained. Energies have no zero-point, thermal or spin–orbit terms, and none is a barrier."], "members": [{"member": "4.6 per nm², or 1/4 for each (1×1) cell of the unreconstructed face", "note": "Bonds cut: 4 C–I, 3 C–C and 1 C–H. It had none of its 4 ligands, and took 4 from other atoms.", "r²SCAN+rVV10": 11.72, "RPBE": 8.8, "rev-vdW-DF2": 11.65, "HSE06": 10.71}, {"member": "9.1 per nm², or 1/2 for each (1×1) cell of the unreconstructed face", "note": "Bonds cut: 3 C–C and 3 C–I. It had 1 of its 4 ligands, and took 3 from other atoms. Its own record lists a doubt.", "r²SCAN+rVV10": 0.04, "RPBE": -3.37, "rev-vdW-DF2": 0.51, "HSE06": -0.93}, {"member": "13.7 per nm², or 3/4 for each (1×1) cell of the unreconstructed face", "note": "Bonds cut: 2 C–C and 6 C–I. It had 1 of its 4 ligands, and took 3 from other atoms. Its own record lists a doubt.", "r²SCAN+rVV10": -3.84, "RPBE": -7.52, "rev-vdW-DF2": -3.15, "HSE06": -5.24}], "agreement": {"margin": 0.03, "all methods": {"on_each_member's_sign": {"agree": 2, "disagree": 1}, "on_each_pair's_order": {"agree": 3, "disagree": 0}}, "RPBE against r²SCAN+rVV10": {"on_each_member's_sign": {"agree": 2, "disagree": 1}, "on_each_pair's_order": {"agree": 3, "disagree": 0}, "mean_difference": -3.34, "mean_absolute_difference_as_percent_of_the_mean_size": 64.2, "mean_absolute_difference_in_changes_between_members_as_percent_of_their_mean_size": 4.9}, "rev-vdW-DF2 against r²SCAN+rVV10": {"on_each_member's_sign": {"agree": 3, "disagree": 0}, "on_each_pair's_order": {"agree": 3, "disagree": 0}, "mean_difference": 0.363, "mean_absolute_difference_as_percent_of_the_mean_size": 7.9, "mean_absolute_difference_in_changes_between_members_as_percent_of_their_mean_size": 4.9}, "HSE06 against r²SCAN+rVV10": {"on_each_member's_sign": {"agree": 2, "disagree": 1}, "on_each_pair's_order": {"agree": 3, "disagree": 0}, "mean_difference": -1.13, "mean_absolute_difference_as_percent_of_the_mean_size": 21.7, "mean_absolute_difference_in_changes_between_members_as_percent_of_their_mean_size": 2.8}}}]}